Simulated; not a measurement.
{"formula": "SrCa2SnBr8", "space_group": "P2/m", "property": "effective masses", "method": {"name": "r²SCAN+rVV10 without spin–orbit coupling or phonons, as the bare bands' conductivity masses, averaged over each edge's carriers at 300 K", "program": "The DFT code and BoltzTraP2 26.3.1", "known_error": "In our tests against HSE06 with spin–orbit coupling, r²SCAN's mean masses were 8% off for the electrons of 12 semiconductors and 13% off for the holes of nine, which were mostly too light."}, "notes": ["A carrier's mass is the harmonic mean over directions.", "The distance to the next band is the least at one k-point, among the states within 0.1 eV of the edge.", "Spin–orbit coupling on its heavy atoms can change the masses markedly.", "Values are capped at 50 mₑ. A heavier mass is only rough, and the interpolation's noise can make it far too light.", "Coordinates of k are in the reciprocal axes of the conventional cell.", "The remaining notes are on the crystal's structure and ground state.", "The gap of a halide in r²SCAN+rVV10 is typically 25 to 35% too narrow, by our tests.", "With spin–orbit coupling a gap in r²SCAN+rVV10 is usually too narrow, so it needn't be nearer the real one than the gap without."], "values": {"electron_mass_mₑ": 0.98, "electron_masses_by_direction_mₑ": {"along [101]": 0.33, "at 2° from [10−1]": 22, "along b": "over 50"}, "electron_density_of_states_mass_mₑ": 5.1, "effective_density_of_conduction_states_at_300_K_per_cm3": 2.9e+20, "conduction_bottom_at": "zone-boundary point k = (0.5, 0.5, 0)", "distance_to_the_next_conduction_band_eV": 0.12, "hole_mass_mₑ": 1.1, "hole_masses_by_direction_mₑ": {"at 12° from [101]": 0.62, "along b": 1.4, "at 15° from [10−1]": 3.0}, "hole_density_of_states_mass_mₑ": 1.3, "effective_density_of_valence_states_at_300_K_per_cm3": 3.6e+19, "valence_top_at": "zone-boundary point k = (0.5, 0.5, 0)", "distance_to_the_next_valence_band_eV": 1.06}, "structure": {"cell": {"a": 6.623, "b": 8.79, "c": 6.993, "beta": 89.93}, "sites": [["Sr", "1a", 0, 0, 0], ["Ca", "2l", 0.5, 0.252, 0.5], ["Sn", "1b", 0, 0.5, 0], ["Br", "2m", 0.2617, 0, 0.3558], ["Br", "2n", 0.2573, 0.5, 0.3515], ["Br", "4o", 0.2564, 0.2545, 0.8427]], "relaxed_in": "r²SCAN+rVV10", "starting_structure": "a calculated one from the Alexandria database"}, "ground_state": {"method": "r²SCAN+rVV10", "program": "dft", "energy_above_hull_meV_per_atom": 35, "magnetic_order": "none"}, "notes_on_the_results": {"notes": ["Electrons, whose edge lies at the zone-boundary point k = (0.5, 0.5, 0): 0.33 mₑ along [101], 21.6 at 2° from [10−1] and 51 along b, with a harmonic mean of 0.98. Their density-of-states mass, with all bands and valleys, is 5.06 mₑ. At the edge's own wavevector, the next band lies 0.45 eV higher. Among the states within 0.1 eV of the edge, that vertical distance falls to about 0.12 eV."]}, "run_times": {"this_property": ["r²SCAN+rVV10 single point with band energies, 5 runs (12 atoms, 24 k-points): from 9 s (bands at 48 k-points) to 31 s (bands at 320 k-points) on 16 vCPUs, summing to 1.9 min.", "BoltzTraP2, band interpolation and Boltzmann transport (12 atoms, 4 bands, 565 irreducible k-points): 4 s on 4 vCPUs (Intel Xeon).", "Together these used 31 vCPU-minutes."]}}